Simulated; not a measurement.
{"formula": "InTiTe2", "space_group": "R3m", "property": "plasma frequency and Fermi velocity", "method": {"name": "r²SCAN+rVV10", "program": "The DFT code and BoltzTraP2 26.3.1", "known_error": "In our tests on 28 metals, its plasma frequencies missed the measured ones by 13% in the median and were mostly too high, most of all in the magnets Fe and FeSn, at 1.7 and 2.6 times the measured."}, "notes": ["BoltzTraP2 interpolated the bands from 1938 irreducible k-points. The sums over the Fermi surface are at 300 K, without spin–orbit coupling. The plasma frequency is Drude's, unscreened. All electrons are taken to have one mean free path λ, which isn't calculated. Correlations that make electrons heavier are left out.", "These are the figures of the magnetic order that is given, and can change much with that order.", "The remaining notes are on the crystal's structure and ground state.", "r²SCAN+rVV10 can give a metal moments that are too large, or that the real one lacks, and can choose the wrong order."], "caution": "Some of these results are doubtful; see the notes after them.", "structure": {"cell": {"a": 3.936, "c": 24.614}, "sites": [["In", "3a", 0, 0, 0], ["Ti", "3a", 0, 0, 0.1652], ["Te", "3a", 0, 0, 0.5655], ["Te", "3a", 0, 0, 0.7636]], "relaxed_in": "r²SCAN+rVV10", "starting_structure": "a calculated one from the Alexandria database"}, "values": {"plasma_frequency_eV": 1.2, "rms_fermi_velocity_1e5_m_per_s": 3.56, "resistivity_times_mean_free_path_1e-16_ohm_m2": 139, "lowest_plasma_frequency_eV": 1.14, "highest_plasma_frequency_eV": 1.31, "resistivity_times_mean_free_path_along_best_axis_1e-16_ohm_m2": 126, "resistivity_times_mean_free_path_along_worst_axis_1e-16_ohm_m2": 176}, "ground_state": {"method": "r²SCAN+rVV10", "program": "dft", "energy_above_hull_meV_per_atom": 77, "magnetic_order": "antiferromagnetic", "kind_of_order_is_decided_in_this_method": false}, "notes_on_the_results": {"notes": ["The plasma frequency is 1.14 eV in the ab plane and 1.31 along c, with a root mean square of 1.20. On their own k-mesh, these sums have 0.12 states per eV and atom at the Fermi level.", "The resistivity times λ is 126 × 10⁻¹⁶ Ω m² in the ab plane and 176 along c, with a harmonic mean of 139.", "In this method it has few carriers, whose number rests on a slight overlap of the bands, so these figures are only rough.", "The remaining notes are on the crystal's structure and ground state.", "The magnetic order is undecided, since the lowest states are too close to rank with confidence.", "The Ti ions lie on a symmetry axis and, by a rough count from the net moment, may have their d level partly filled, and no run started from a Jahn–Teller distortion that alternates from ion to ion. So r²SCAN+rVV10 could have missed a gap that needs such a distortion, or an order of the orbitals or charges.", "Spin–orbit coupling takes the ground state's density of states at the Fermi level from 0.16 to 0.22 per eV per atom."]}, "run_times": {"this_property": ["r²SCAN+rVV10 single point with band energies, 10 runs (8 atoms, 1,323 k-points, spin-polarised): from 37 s (bands at 40 k-points) to 2.9 min (bands at 969 k-points) on 16 vCPUs, summing to 13 min.", "BoltzTraP2, band interpolation and Boltzmann transport, 5 runs (8 atoms, 18 bands): from 3 s (40 irreducible k-points) to 41 s (1,938 irreducible k-points) on 4 vCPUs, summing to 62 s.", "Together these used 3.6 vCPU-hours."]}}